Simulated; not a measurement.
{"formula": "CsEuAg2Te4", "space_group": "P4mm", "property": "relaxed structure and formation energy", "method": {"name": "r²SCAN+rVV10", "program": "dft"}, "notes": ["A learned potential took the relaxation's first steps, and DFT finished it. No distortion of lower symmetry was looked for, except any that an order of spins or orbitals brings, so the crystal may be unstable against one.", "The values with spin–orbit coupling rest on a further run, with no atom moved and the spins started along c. All the others leave it out.", "The hull is built from a list of measured and predicted phases of these elements, in the same method. Most of those were relaxed by a learned potential and then loosely by DFT, which in a few left the potential's cell as it was.", "In our tests the cohesive energies of 22 transition metals missed by 0.4 eV per atom on average, and a compound carries its elements' errors in proportion.", "The states at the Fermi level are averaged over about 0.1 eV.", "A label such as Te1 counts that element's sites, in the structure's order.", "Our list of phases has no other structure of this formula, so none was compared.", "r²SCAN puts Eu's filled 4f levels too high, which narrows the gap of a compound of divalent Eu or closes it, and its volume can be 5% too small."], "caution": "Some of these results are doubtful; see the notes after them.", "structure": {"cell": {"a": 4.483, "c": 12.364}, "sites": [["Cs", "1a", 0, 0, 0], ["Ag", "2c", 0.5, 0, 0.2954], ["Eu", "1b", 0.5, 0.5, 0.5325], ["Te", "1a", 0, 0, 0.4518], ["Te", "1b", 0.5, 0.5, 0.159], ["Te", "2c", 0.5, 0, 0.7368]], "relaxed_in": "r²SCAN+rVV10", "before_relaxation": {"source": "a calculated one, made by putting other elements into a structure from the Materials Project or the Crystallography Open Database and relaxing it with the learned potential PET-OMat", "space_group": "P4mm", "cell": {"a": 4.571, "c": 12.34}, "sites": [["Cs", "1a", 0, 0, 0], ["Ag", "2c", 0.5, 0, 0.2987], ["Eu", "1b", 0.5, 0.5, 0.5332], ["Te", "1a", 0, 0, 0.4544], ["Te", "1b", 0.5, 0.5, 0.1623], ["Te", "2c", 0.5, 0, 0.7329]]}}, "values": {"formation_energy_eV_per_atom": -0.848, "energy_above_hull_meV_per_atom": 0, "cohesive_energy_eV_per_atom": 3.29, "band_gap_eV": 0.0, "states_at_fermi_level_per_eV_per_atom": 0.41, "unenhanced_sommerfeld_coefficient_mJ_per_K2_per_mol_of_atoms": 0.96, "density_g_per_cm3": 6.76, "volume_Å3_per_atom": 31.06, "magnetic_order": "ferromagnetic", "kind_of_order_is_decided_in_this_method": false, "net_moment_μB_per_formula_unit": 6.68, "formation_energy_with_spin_orbit_eV_per_atom": -0.846, "band_gap_with_spin_orbit_eV": 0.0, "states_at_fermi_level_with_spin_orbit_per_eV_per_atom": 0.37, "dimensions_of_bonding": 3, "is_polar": true, "nearest_neighbours_Å": {"Ag–Te": 2.81, "Te–Te": 3.17, "Eu–Te": 3.32, "Cs–Te": 3.73}, "neighbours": {"Cs": "8 Te (4 at 3.73 and 4 at 3.95 Å)", "Ag": "4 Te (2 at 2.81 and 2 at 2.96 Å), 4 Ag at 3.17 Å and 2 Eu at 3.69 Å [AgTe₄ tetrahedron, angles 98 to 113°]", "Eu": "8 Te (4 at 3.32 and 4 at 3.38 Å) and 4 Ag at 3.69 Å", "Te1": "4 Ag at 2.96 Å and 4 Eu at 3.32 Å", "Te2": "4 Ag at 2.81 Å and 4 Cs at 3.73 Å", "Te3": "4 Te at 3.17 Å, 2 Eu at 3.38 Å and 2 Cs at 3.95 Å"}, "lowest_mixture_of_other_formulas": [{"formula": "CsAg3Te2", "space_group": "C2/m", "share_of_atoms": 0.5, "formation_energy_eV_per_atom": -0.478, "structure_is_from": "the Materials Project"}, {"formula": "EuTe2", "space_group": "P4/nmm", "share_of_atoms": 0.333, "formation_energy_eV_per_atom": -1.341, "structure_is_by_analogy": true}, {"formula": "Cs2Te5", "space_group": "Cmcm", "share_of_atoms": 0.13, "formation_energy_eV_per_atom": -0.686, "structure_is_from": "the Materials Project"}, {"formula": "CsEu3Te4", "space_group": "P6_3/mmc", "share_of_atoms": 0.037, "formation_energy_eV_per_atom": -1.773, "structure_is_by_analogy": true}], "energy_above_that_mixture_meV_per_atom": -7}, "notes_on_the_results": {"notes": ["Through its 4 Te, Ag shares edges with 4 Ag and 2 Eu, and corners with 4 Ag (Ag–Te–Ag 98 to 106°) and 4 Eu. Through its 8 Te, Eu shares faces with 4 Eu, edges with 4 Ag, and corners with 8 Ag and 4 Eu. That count leaves out Cs.", "The formation energy is relative to bcc Cs, fcc Ag, distorted bcc Eu (antiferromagnetic in r²SCAN+rVV10) and trigonal Te.", "The magnetic order is undecided, since the lowest states are too close to rank with confidence.", "r²SCAN+rVV10 can choose the wrong magnetic order in a metal."], "on_the_method": {"known_error": "On compounds with a large volume per atom in our tests, it missed measured formation enthalpies by 0.06 eV per atom and volumes by 1.7% on average. Its competing phases and elements may have used any of our builds. Put on one zero, their energies agreed within 0.13 meV per atom in nine of ten, but about one magnetic run in fifty ended in another state."}}, "run_times": {"relaxation_and_ground_state": ["r²SCAN+rVV10 single point, 8 runs (spin-polarised): from 15 s (8 atoms, 36 k-points) to 49 s (16 atoms, 25 k-points, light settings) on 4 vCPUs (Intel Xeon), summing to 3.8 min.", "r²SCAN+rVV10 single point, 9 runs (spin-polarised): from 18 s (16 atoms, 64 k-points, light settings) to 90 s (32 atoms, 49 k-points, light settings) on 16 vCPUs, summing to 5.2 min.", "r²SCAN+rVV10 relaxation (8 atoms, 144 k-points, spin-polarised, 6 steps): 39 s on 16 vCPUs (Intel Xeon).", "r²SCAN+rVV10 single point with band energies (8 atoms, 392 k-points, bands at 111 k-points, spin-polarised): 27 s on 16 vCPUs (AMD EPYC).", "r²SCAN+rVV10 single point with density of states (8 atoms, 147 k-points, 1,176-point k-mesh for the density of states, spin-polarised): 21 s on 16 vCPUs (Intel Xeon).", "r²SCAN+rVV10+SOC single point with density of states (8 atoms, 147 k-points, 1,176-point k-mesh for the density of states): 66 s on 16 vCPUs (Intel Xeon).", "Together these used 2.3 vCPU-hours."]}}